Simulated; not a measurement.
{"formula": "UCo3", "space_group": "R-3m", "property": "orbital make-up of the electronic states", "method": {"name": "r²SCAN, with Löwdin's projections of the states", "program": "our DFT code", "known_error": "In our tests on 61 crystals, our DFT code and VASP agreed within 0.05 eV on a centre and 1 point on a share nine times in ten, but another choice of orbitals often changes a share by 10 to 60% of itself, and typically moves a centre by 0.1 eV, or by 0.3 for an early metal's d and 0.7 for a metal's p."}, "notes": ["Our DFT code projects the states on free atoms' orbitals, made orthogonal by Löwdin's method, and our own script averages over energy, so counts and shares are approximate.", "A shell's centre is the mean energy of the middle 80% of its filled states, over all its element's atoms, and its marks are the means around their 10% and 90% points. Its count includes its share of the bonds, so a formally empty shell has one too.", "Energies are from the Fermi level, and states are counted down to −12 eV, or −17 for U 6d. A shell may have gaps between its marks, so its centre is a mean and needn't be a level. Weight in a distant band can pull a mark far out, and the centre too.", "In reality the 5f states of U are much changed by spin–orbit coupling and by correlation, which are left out, so their figures are only a rough guide.", "Densities of states are of both spins, and are converged to about 5%, except beside narrow peaks and in dips. Those at the Fermi level are averaged over about 0.1 eV, so beside a steep edge they take in its tail.", "The rest of the states lies in shells that aren't named, such as most elements' outer s, or in no orbital, as between the atoms. Most metals' empty p shells aren't projected on, so their neighbours' counts and shares take in part of that weight.", "The d shell of U is wide enough to take in part of the neighbours' states, so its weight in the filled states and at the Fermi level can be too high.", "The remaining notes are on the crystal's structure and ground state.", "A real form can lie above another if it is made at high pressure or temperature. DFT can also misrank two forms, as r²SCAN puts rutile above anatase, and hcp Co above bcc.", "r²SCAN puts the magnetic metals Cr, Fe and Co too low in energy beside many of their compounds, so one that has been made can seem unstable, most of all where that element is among its competing phases.", "A partly filled 5f shell has several states in r²SCAN, and a calculation can end in one that is up to 0.1 eV per atom above the lowest, with another gap and another ranking of the magnetic orders. In our tests, r²SCAN's volumes for metals with moments on uranium ran from 4% too small to 7% too large.", "DFT can miss strong correlation in the 5f bands of uranium, so the real states at the Fermi level may be quite different.", "r²SCAN can give a metal moments that are too large, or that the real one lacks, and can choose the wrong order."], "caution": "The crystal's structure or ground state is in some doubt; see the notes after the results.", "structure": {"cell": {"a": 4.775, "c": 25.173}, "sites": [["U", "3a", 0, 0, 0], ["U", "6c", 0, 0, 0.1388], ["Co", "3b", 0, 0, 0.5], ["Co", "6c", 0, 0, 0.3337], ["Co", "18h", 0.1663, 0.8337, 0.415]], "relaxed_in": "r²SCAN", "starting_structure": "a calculated one from the Materials Project"}, "values": {"filled_shells": {"U 6d": {"electrons_per_atom": 3.3, "centre_eV": -3.2, "lower_mark_eV": -5.4, "upper_mark_eV": -0.8}, "U 5f": {"electrons_per_atom": 2.9, "centre_eV": -1.2, "lower_mark_eV": -3.0, "upper_mark_eV": -0.2}, "Co 3d": {"electrons_per_atom": 7.7, "centre_eV": -2.53, "lower_mark_eV": -4.3, "upper_mark_eV": -0.8}}, "states_at_the_fermi_level_per_eV_per_atom": 1.06, "mean_states_per_eV_per_atom_in_ranges_from_the_fermi_level": {"−1.5 to 0 eV": 1.31, "−0.3 to 0 eV": 1.26, "0 to 0.3 eV": 1.25, "0 to 1.5 eV": 1.78}, "shares_at_the_fermi_level_percent": {"Co 3d": 50, "U 5f": 31, "U 6d": 11, "the rest": 8}, "states_at_the_fermi_level_per_eV_per_atom_of_its_element": {"U 6d": 0.45, "U 5f": 1.31, "Co 3d": 0.71}}, "ground_state": {"method": "r²SCAN", "program": "our DFT code", "energy_above_hull_meV_per_atom": 10, "magnetic_order": "ferrimagnetic"}, "notes_on_the_results": {"notes": ["Within 1.5 eV of the Fermi level the density of states, per eV and atom and averaged over about 0.1 eV, is highest (2.56) at +1.35 eV. Within 1.5 eV of the Fermi level it is lowest (1.05) at +0.05 eV.", "The remaining notes are on the crystal's structure and ground state.", "The crystal lies 10 meV per atom above another structure of this formula, one built by analogy with a form of PaCo₃, in space group Pm-3m.", "The ground state's moments on uranium are the spins alone, without the orbital moments that spin–orbit coupling brings. The real moments on uranium, and their order, may be quite different, and in many such metals they vanish."]}, "run_times": {"this_property": ["Our DFT code, r²SCAN single point with density of states (12 atoms, 9×9×9 k-mesh, 16×16×16 k-mesh for the density of states, spin-polarised): 2.0 min on 16 vCPUs (AMD EPYC)."]}}